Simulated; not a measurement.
{"fragment": "HN(CH3)2", "formula": "C2H7N", "face": "Mo(110)", "about": "Part of a network of reactions for the thermal atomic layer deposition of Mo on itself. The slab was cut from the crystal at rev-vdW-DF2's lattice (a = 3.149 Å), and is 6.7 Å thick, with its lowest 50% of atoms held. In rev-vdW-DF2's tests of this slab with Cl, CO and an adatom, a finer k-mesh than the energies' moved an energy of adsorption by up to 0.03 eV (1.5%), a wider cell (where the site was the same) by 0.02 eV (0.8%), and more held layers by 0.02 eV (0.9%), where the percentages are of those energies' mean size. ", "method": "Plane-wave PAW DFT. rev-vdW-DF2 made the structures and vibrations, from starts that learned potentials proposed, and r²SCAN+rVV10, optB88-vdW and RPBE are single points on those structures. optB88-vdW is close kin to rev-vdW-DF2, so their agreement shows little, and RPBE has no dispersion, so it binds large fragments too weakly. A star marks what is adsorbed. Each fragment is alone in its cell on a clean face, where a film that grows is crowded and rough. Energies are electronic, with no zero-point energy unless they say so. The slab is Mo64, with its lowest 32 atoms held, in a cell of 1.12 nm² by 25 Å, with a dipole correction. Its k-mesh is 2×2 shifted for structures and 3×3 for energies, which are extrapolated from a Gaussian smearing of 0.2 eV. Each energy had a search for lower electronic states. rev-vdW-DF2's also tested for a magnet, and the other methods have spin only where it found one. Free molecules and solids were relaxed in rev-vdW-DF2 too, in cells and meshes of their own, and each method has one cutoff for them and the slab. Atoms count as bonded within 1.22 times the sum of their covalent radii plus 0.1 Å, and hollows of different stacking aren't told apart. Wavenumbers are with the slab held still, so by the reduced mass the stretch of a bond to one of its atoms is too low, by up to about half where that atom is much the lighter.", "search": "The learned potential PET-MAD relaxed 48 starts, which were made by docking it at random sites. It then tried 32 changes to the lowest. Another learned potential relaxed 96 more starts. DFT relaxed 4 of the proposed structures.", "known_errors": ["Against 9 binding energies of H, O and small molecules on Ru, Rh and Ir, derived from measurements, the mean absolute error was 0.33 eV (29% of the mean size) in rev-vdW-DF2, 0.49 (43%) in r²SCAN+rVV10, 0.33 (29%) in optB88-vdW and 0.29 (25%) in RPBE. In rev-vdW-DF2, all of them were too strong. RPBE's error is mostly that of NH₃ and two alkanes, which it binds too weakly or not at all. In rev-vdW-DF2, 7 differences between them of over 0.2 eV (0.61 on average) were 25% off, and 100% had the right sign. So rev-vdW-DF2 missed our pass mark (0.2 eV and 25%, with differences under 50% off and 85% right in sign). Trends between faces are barely tested. No measured case had a halogen, a precursor or a large ligand, or was on Mo or a compound.", "A random 75 early fragments were searched again, about three times as hard and from another seed. In rev-vdW-DF2 that found a state over 0.1 eV lower (3% of a mean formation energy) in 6 of them, by at most 0.8 eV. The larger ones among them had had about 50 to 65 starts on PET-MAD, where later ones have 112."], "adsorption_energy_eV": {"reaction": "HN(CH3)2(g) → HN(CH3)2*", "rev-vdW-DF2": -1.31, "r²SCAN+rVV10": -1.44, "optB88-vdW": -1.35, "RPBE": -0.48, "range": "0.96 eV, 84% of their mean size (0.13 eV without RPBE)", "signs": "agree"}, "formation_energy_eV": {"reaction": "2 CH4(g) + NH3(g) → HN(CH3)2* + 2 H2(g)", "rev-vdW-DF2": 0.58, "r²SCAN+rVV10": 0.67, "optB88-vdW": 0.53, "RPBE": 1.71, "range": "1.18 eV, 135% of their mean size (0.14 eV without RPBE)", "signs": "agree"}, "desorption": {"about": "Whole, by detailed balance with an ideal gas, assuming that every collision sticks with no barrier, on 15 sites a nm². It may react sooner. The adsorbate's atoms vibrate harmonically on a rigid slab, with imaginary modes and those under 50 cm⁻¹ raised to that, which understates the entropy of what is loosely bound.", "°C": [200, 300, 400], "rev-vdW-DF2_zero_point_change_on_adsorbing_eV": 0.05, "free_energy_of_adsorption_at_10_Pa_eV": {"rev-vdW-DF2": [-0.03, 0.22, 0.47], "r²SCAN+rVV10": [-0.16, 0.09, 0.34], "optB88-vdW": [-0.07, 0.18, 0.43], "RPBE": [0.8, 1.05, 1.3]}, "log10_rate_constant_per_s": {"rev-vdW-DF2": [3.7, 6.0, 7.5], "r²SCAN+rVV10": [2.3, 4.8, 6.5], "optB88-vdW": [3.3, 5.6, 7.2], "RPBE": [12.6, 13.3, 13.7], "range": [10.3, 8.5, 7.2], "range_without_RPBE": [1.4, 1.2, 1.0]}}, "in_rev-vdW-DF2": {"bonded": "N to 1 Mo", "bonds_to_the_slab_Å": {"N5–Mo(s)": [2.33]}, "own_bonds_Å": {"C1–N5": 1.48, "N5–C7": 1.48}, "bader_charge_e": 0.0, "bader_charges_e": {"C1": 0.29, "N5": -1.01, "C7": 0.29}, "work_function_eV": {"clean": 4.84, "with_it": 3.98}, "d_band_centre_of_the_bonded_atoms_when_clean_eV": -0.21, "largest_move_of_a_slab_atom_Å": 0.15, "wavenumbers_cm-1": "45 65 80 179 200 264 268 340 433 859 944 984 1033 1093 1167 1213 1373 1391 1398 1409 1431 1436 1442 2896 2899 2959 2967 3003 3010 3277", "poses_and_their_eV_above_it_on_the_structures_mesh": [["N to 1 Mo", 0.0], ["N to 1 Mo", 0.02]], "structure_Å": "C1 0.00 0.00 3.15; H2 -0.87 0.50 2.70; H3 -0.10 -1.09 3.01; H4 0.03 0.24 4.22; N5 1.23 0.46 2.47; H6 1.27 1.49 2.54; C7 2.43 -0.07 3.17; H8 2.38 0.15 4.25; H9 2.48 -1.16 3.02; H10 3.33 0.38 2.74; Mo(s) 1.27 0.33 0.15"}, "run_times": ["a search for a fragment's poses with the learned potential PET-MAD (74 atoms): 162 s on 16 vCPUs (AMD EPYC).", "relaxations with a learned potential, and not DFT (74 atoms): 12 s on one shared H100.", "rev-vdW-DF2 relaxation of a slab, 5 runs (64 to 74 atoms): 29 to 217 s each on 16 vCPUs (AMD EPYC).", "rev-vdW-DF2 single point on a slab, with a search for lower electronic states, 3 runs (64 to 74 atoms): 20 to 281 s each on 16 vCPUs (AMD EPYC).", "r²SCAN+rVV10 single point on a slab, with a search for lower electronic states, 2 runs (64 to 74 atoms): 144 to 166 s each on 16 vCPUs (AMD EPYC).", "optB88-vdW single point on a slab, with a search for lower electronic states, 2 runs (64 to 74 atoms): 41 to 58 s each on 16 vCPUs (AMD EPYC).", "RPBE single point on a slab, with a search for lower electronic states, 2 runs (64 to 74 atoms): 36 to 45 s each on 16 vCPUs (AMD EPYC).", "rev-vdW-DF2 force constants of an adsorbate by finite differences in the DFT code, 2 runs (74 atoms): 386 to 416 s each on 16 vCPUs (AMD EPYC)."]}